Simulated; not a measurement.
{"formula": "Mg2Au", "space_group": "Pnma", "property": "Raman spectrum", "method": {"name": "harmonic modes at Γ, from force constants by perturbation theory in r²SCAN", "program": "The DFT code, with our own scripts for the modes and their symmetries", "known_error": "In our tests on 8 metals, half of 23 measured Raman lines were met within 2.1%, but three were 13 to 15% off."}, "notes": ["The lines' areas aren't calculated.", "The k-points can move a metal's low modes far: in our tests a denser mesh raised one by half in one metal, and made a large imaginary one real in another.", "Wavevectors q are in the reciprocal axes of the conventional cell.", "The values leave out spin–orbit coupling."], "caution": "Some of these results are doubtful; see the notes after them.", "structure": {"cell": {"a": 6.098, "b": 4.448, "c": 8.4}, "sites": [["Mg", "4c", 0.0387, 0.25, 0.2], ["Mg", "4c", 0.1712, 0.25, 0.562], ["Au", "4c", 0.227, 0.25, 0.8841]], "relaxed_in": "r²SCAN", "starting_structure": "a measured one from the Crystallography Open Database"}, "values": {"lines_allowed_by_symmetry": 18, "strongest_line_cm-1": null, "strongest_line_percent_of_area": null, "strongest_line_efficiency_1e-9_per_cm_per_sr": null, "total_efficiency_1e-9_per_cm_per_sr": null, "lines": [{"frequency_cm-1": 45, "symmetry": "Ag", "kinetic_energy_and_motion": "Au 90%"}, {"frequency_cm-1": 64, "symmetry": "B2g", "kinetic_energy_and_motion": "Au 97%"}, {"frequency_cm-1": 64, "symmetry": "Ag", "kinetic_energy_and_motion": "Au 93%"}, {"frequency_cm-1": 66, "symmetry": "B3g", "kinetic_energy_and_motion": "Au 97%"}, {"frequency_cm-1": 73, "symmetry": "B1g", "kinetic_energy_and_motion": "Au 98%"}, {"frequency_cm-1": 85, "symmetry": "B2g", "kinetic_energy_and_motion": "Au 99%"}, {"frequency_cm-1": 141, "symmetry": "Ag", "kinetic_energy_and_motion": "Mg 91%"}, {"frequency_cm-1": 173, "symmetry": "B1g", "kinetic_energy_and_motion": "Mg 100%"}, {"frequency_cm-1": 174, "symmetry": "Ag", "kinetic_energy_and_motion": "Mg 97%"}, {"frequency_cm-1": 175, "symmetry": "B2g", "kinetic_energy_and_motion": "Mg 99%"}, {"frequency_cm-1": 197, "symmetry": "B3g", "kinetic_energy_and_motion": "Mg 100%"}, {"frequency_cm-1": 219, "symmetry": "B2g", "kinetic_energy_and_motion": "Mg 98%"}, {"frequency_cm-1": 230, "symmetry": "B2g", "kinetic_energy_and_motion": "Mg 99%"}, {"frequency_cm-1": 246, "symmetry": "Ag", "kinetic_energy_and_motion": "Mg 97%"}, {"frequency_cm-1": 259, "symmetry": "B3g", "kinetic_energy_and_motion": "Mg 97%"}, {"frequency_cm-1": 262, "symmetry": "Ag", "kinetic_energy_and_motion": "Mg 98%"}, {"frequency_cm-1": 280, "symmetry": "B1g", "kinetic_energy_and_motion": "Mg 98%"}, {"frequency_cm-1": 293, "symmetry": "B2g", "kinetic_energy_and_motion": "Mg 100%"}], "optical_modes_by_where_symmetry_allows_them": {"Raman": "6Ag + 3B1g + 6B2g + 3B3g", "infrared": "5B1u + 2B2u + 5B3u", "neither Raman nor infrared": "3Au"}}, "ground_state": {"method": "r²SCAN", "program": "dft", "energy_above_hull_meV_per_atom": 0, "magnetic_order": "none"}, "notes_on_the_results": {"notes": ["In r²SCAN the crystal has no gap, so any laser would be in resonance.", "Its harmonic spectrum, by frozen waves, leaves it unsettled whether any mode is imaginary. The lowest came out at 17i cm⁻¹ at q = (1/2, 1/4, 0)."]}, "run_times": {"this_property": ["r²SCAN DFPT Γ-point phonons with their ground state (12 atoms, 384 k-points): 16 min on 16 vCPUs (AMD EPYC)."]}}